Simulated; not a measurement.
{"formula": "La5InS8", "space_group": "I-4", "property": "phonon spectrum", "method": {"name": "harmonic phonons by finite displacements in r²SCAN", "program": "The DFT code for the forces and phonopy 4.13 for the interpolation, with our own scripts for the force constants and sums", "known_error": "In our tests of r²SCAN on insulators without moments, the highest optical frequency at Γ, without any longitudinal shift, was typically 1.3% from the measured one (91 crystals) and the entropy at 298 K 1.2% (62), with nine in ten within about 6 and 4%, but one soft polar mode was 30% too low."}, "notes": ["The force constants are from frozen waves at 4 distinct wavevectors, on a superlattice that is at least 15 Å across.", "The LO–TO splitting is from Born charges and ε∞ found by perturbation theory with r²SCAN.", "The optical frequencies at Γ are without the shift of the longitudinal modes.", "The sums over the modes are given whether or not the crystal survives to each temperature, and leave out anharmonicity and thermal expansion.", "An instability between the calculated wavevectors could be missed, as could a weak one to a uniform strain.", "The Debye temperature is that of a Debye spectrum with the same mean frequency, and can lie far from the usual one, which rests on the sound waves.", "The dispersion's lines are in the reciprocal axes of the conventional cell, and run from Γ up to the wave that doubles the primitive cell. A point with * is interpolated, which is least sure for the lowest branches, and can make a real mode imaginary. At ζ = 0 the longitudinal modes have their shift for that direction.", "Wavevectors q are in the reciprocal axes of the conventional cell."], "structure": {"cell": {"a": 8.864, "c": 8.732}, "sites": [["La", "2a", 0, 0, 0], ["La", "8g", 0.1342, 0.248, 0.6198], ["In", "2c", 0, 0.5, 0.25], ["S", "8g", 0.0745, 0.3166, 0.9371], ["S", "8g", 0.0768, 0.1645, 0.3015]], "relaxed_in": "r²SCAN", "starting_structure": "a calculated one from the Alexandria database"}, "values": {"has_imaginary_modes": false, "highest_frequency_cm-1": 296, "optical_frequencies_at_gamma_cm-1": [57, 62, 62, 69, 81, 82, 82, 93, 95, 110, 110, 122, 122, 129, 130, 137, 137, 153, 169, 169, 169, 172, 173, 173, 182, 196, 196, 204, 204, 224, 224, 224, 233, 240, 247, 271, 271, 275, 278], "highest_longitudinal_frequency_at_gamma_cm-1": 296, "frequencies_at_zone_boundary_cm-1": {"q = (1/2, 0, 1/2)": [45, 50, 53, 63, 65, 68, 76, 78, 83, 90, 95, 100, 102, 109, 112, 120, 126, 130, 139, 149, 153, 167, 169, 172, 175, 181, 184, 187, 201, 202, 214, 216, 223, 232, 237, 239, 247, 256, 266, 273, 276, 285], "q = (1/2, 1/2, 0)": [48, 50, 57, 63, 65, 69, 77, 82, 84, 86, 91, 94, 105, 109, 115, 125, 130, 133, 148, 152, 153, 167, 168, 169, 176, 179, 189, 190, 199, 205, 212, 213, 217, 228, 236, 241, 250, 255, 261, 268, 281, 283], "q = (0, 0, 1)": [50, 56, 56, 59, 69, 69, 70, 75, 75, 80, 96, 96, 100, 100, 115, 121, 136, 137, 137, 137, 163, 163, 166, 175, 175, 183, 189, 191, 191, 193, 208, 212, 225, 225, 227, 237, 254, 269, 270, 271, 272, 272]}, "dispersion_cm-1": {"(ζ, 0, 0)": {"ζ = 0": [0, 0, 0, 57, 62, 65, 69, 81, 82, 83, 93, 95, 110, 117, 122, 128, 129, 129, 137, 143, 153, 169, 169, 171, 172, 173, 182, 195, 196, 204, 205, 224, 224, 224, 233, 240, 247, 268, 271, 275, 275, 278], "ζ = 1/2*": [33, 41, 57, 58, 65, 68, 74, 80, 82, 86, 89, 97, 105, 109, 114, 122, 128, 133, 141, 150, 157, 165, 168, 174, 175, 181, 185, 188, 197, 204, 209, 215, 224, 226, 235, 239, 247, 260, 262, 269, 281, 283], "ζ = 1": [50, 56, 56, 59, 69, 69, 70, 75, 75, 80, 96, 96, 100, 100, 115, 121, 136, 137, 137, 137, 163, 163, 166, 175, 175, 183, 189, 191, 191, 193, 208, 212, 225, 225, 227, 237, 254, 269, 270, 271, 272, 272]}, "(ζ, ζ, 0)": {"ζ = 0": [0, 0, 0, 57, 62, 65, 69, 81, 82, 83, 93, 95, 110, 117, 122, 128, 129, 129, 137, 143, 153, 169, 169, 171, 172, 173, 182, 195, 196, 204, 205, 224, 224, 224, 233, 240, 247, 268, 271, 275, 275, 278], "ζ = 1/4*": [30, 34, 53, 58, 63, 66, 69, 77, 82, 88, 91, 94, 105, 113, 121, 125, 131, 135, 137, 146, 157, 166, 169, 170, 176, 177, 185, 190, 196, 207, 209, 215, 222, 232, 234, 239, 241, 263, 268, 270, 280, 281], "ζ = 1/2": [48, 50, 57, 63, 65, 69, 77, 82, 84, 86, 91, 94, 105, 109, 115, 125, 130, 133, 148, 152, 153, 167, 168, 169, 176, 179, 189, 190, 199, 205, 212, 213, 217, 228, 236, 241, 250, 255, 261, 268, 281, 283]}, "(0, 0, ζ)": {"ζ = 0": [0, 0, 0, 59, 62, 62, 69, 81, 82, 82, 93, 96, 110, 110, 122, 122, 129, 133, 137, 137, 154, 169, 169, 169, 172, 173, 173, 196, 196, 204, 205, 222, 224, 224, 233, 240, 247, 271, 271, 275, 277, 296], "ζ = 1/2*": [39, 39, 56, 58, 65, 65, 78, 78, 78, 83, 94, 101, 101, 106, 119, 119, 122, 133, 133, 140, 159, 167, 167, 175, 175, 177, 181, 194, 195, 195, 213, 216, 229, 229, 232, 237, 249, 261, 267, 267, 279, 293], "ζ = 1": [50, 56, 56, 59, 69, 69, 70, 75, 75, 80, 96, 96, 100, 100, 115, 121, 136, 137, 137, 137, 163, 163, 166, 175, 175, 183, 189, 191, 191, 193, 208, 212, 225, 225, 227, 237, 254, 269, 270, 271, 272, 272]}}, "density_of_states": {"bin_width_cm-1": 20, "percent_of_modes": [0, 1, 7, 11, 10, 8, 9, 5, 12, 8, 7, 9, 4, 8, 3]}, "mean_frequency_cm-1": 157, "mean_frequency_by_element_cm-1": {"La": 105, "In": 67, "S": 201}, "debye_temperature_of_the_mean_frequency_K": 301, "widest_gap_cm-1": 0, "zero_point_energy_meV_per_atom": 29.2, "vibrational_free_energy_meV_per_atom": {"50 K": 28, "100 K": 24, "200 K": 3, "298 K": -29, "600 K": -170, "1000 K": -417}, "vibrational_entropy_J_per_K_mol_atoms": {"50 K": 4.4, "100 K": 12.9, "200 K": 26.6, "298 K": 35.7, "600 K": 52.6, "1000 K": 65.3}, "isochoric_heat_capacity_J_per_K_mol_atoms": {"50 K": 8.2, "100 K": 16.4, "200 K": 22.1, "298 K": 23.6, "600 K": 24.6, "1000 K": 24.8}, "isochoric_specific_heat_at_298_K_J_per_g_K": 0.31, "mean_on_site_force_constant_N_per_m": {"La": 108, "In": 34, "S": 81}, "rms_displacement_along_one_axis_at_298_K_Å": {"La": 0.093, "In": 0.134, "S": 0.1}, "rms_displacement_along_one_axis_at_0_K_Å": {"La": 0.037, "In": 0.049, "S": 0.055}, "rms_displacement_by_axis_at_298_K_Å": {"La": {"c": 0.088, "perpendicular to c": 0.095}, "In": {"c": 0.141, "perpendicular to c": 0.131}, "S": {"c": 0.093, "perpendicular to c": 0.103}}}, "ground_state": {"method": "r²SCAN", "program": "dft", "energy_above_hull_meV_per_atom": 38, "magnetic_order": "none"}, "notes_on_the_results": {"notes": ["The zone's boundary is listed only where a wave doubles the cell. The softest mode there has 69% of its kinetic energy on La, 17% on In and 14% on S, and moves the atoms mostly perpendicular to c. La moves furthest.", "The spectrum has no gap wider than 6 cm⁻¹.", "The remaining notes are on the crystal's structure and ground state.", "At its size, the gap in r²SCAN is typically 20 to 40% too narrow, by our tests, and can be under half the real one."]}, "run_times": {"this_property": ["r²SCAN single point (14 atoms, 4×4×4 k-mesh): 23 s on 4 vCPUs (AMD EPYC).", "r²SCAN single point, 96 runs: from 6 s (14 atoms, 4×4×4 k-mesh) to 41 s (28 atoms, 32 k-points) on 16 vCPUs, summing to 36 min.", "r²SCAN DFPT permittivity and Born charges with their ground state (14 atoms, 4×4×4 k-mesh, further k-points of its own for the field's response): 19 s on 16 vCPUs (AMD EPYC).", "phonopy, phonon spectrum and thermal properties from given force constants (14 atoms): 7 s on 4 vCPUs (Intel Xeon).", "phonopy, phonon density of states from given force constants (14 atoms): 3 s on 4 vCPUs (Intel Xeon).", "phonopy, phonon dispersion from given force constants (14 atoms): 1 s on 4 vCPUs (Intel Xeon).", "Together these used 9.8 vCPU-hours."]}}